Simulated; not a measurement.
{"formula": "CuAl3P2Se2", "space_group": "P-4m2", "property": "piezoelectric response", "method": {"name": "r²SCAN, from the Berry phases and stresses of strained cells, the Born charges and the vibrations at Γ, at 0 K", "program": "dft", "known_error": "In our tests of r²SCAN on three crystals like wurtzite, d₃₃ was 2 to 20% from the measured one, and a soft crystal's coefficients, or those whose electrons' and atoms' parts largely cancel, can be much further off."}, "notes": ["The coefficients are the independent ones of one domain, in Voigt's notation, with x along a and y in the plane of a and b. e is for a held strain, and d for a free crystal.", "The remaining notes are on the crystal's structure and ground state.", "r²SCAN puts Cu's and Ag's filled d levels too high, so such a compound's gap is typically 0.6 to 1.1 eV too narrow, and can close."], "caution": "Some of these results are doubtful; see the notes after them.", "values": {"largest_longitudinal_e_C_per_m2": 0.03, "largest_longitudinal_d_pC_per_N": 0.3, "largest_shear_d_pC_per_N": 0.8, "size_of_hydrostatic_d_pC_per_N": 0.0, "largest_longitudinal_g_mV_m_per_N": 3.3, "largest_thickness_coupling_k2_percent": 0.0, "largest_shear_thickness_coupling_k2_percent": 0.0, "largest_clamped_film_e31f_C_per_m2": 0.04, "largest_harvesting_figure_GPa": 0.0, "e_C_per_m2": {"e15": 0.01, "e31": 0.04}, "d_pC_per_N": {"d15": 0.3, "d31": 0.4}, "elastic_constants_GPa": {"C11": 147, "C12": 36.5, "C13": 62.8, "C33": 113, "C44": 49.5, "C66": 26.3}}, "structure": {"cell": {"a": 3.89, "c": 11.131}, "sites": [["Cu", "1a", 0, 0, 0], ["Al", "1d", 0, 0, 0.5], ["Al", "2f", 0.5, 0.5, 0.2558], ["P", "2g", 0, 0.5, 0.3773], ["Se", "2g", 0, 0.5, 0.8729]], "relaxed_in": "r²SCAN", "starting_structure": "a calculated one, made by putting other elements into a structure from the Materials Project or the Crystallography Open Database and relaxing it with the learned potential PET-OMat"}, "ground_state": {"method": "r²SCAN", "program": "dft", "energy_above_hull_meV_per_atom": 6, "magnetic_order": "none"}, "notes_on_the_results": {"notes": ["The longitudinal e is largest in size along (x, y, z) = (0.82, 0.00, 0.58), at +0.03 C/m². Of that, −0.72 comes from the electrons with the atoms held, and +0.75 from the atoms' shifts.", "A plate's most nearly longitudinal thickness vibration has a coupling k² of under 0.1%, however the plate is cut. A shear thickness vibration's k² is under 0.1% in any cut.", "In a film that its substrate holds in the plane, the transverse coefficient e₃₁,f, which is the charge on its faces for a stretch in the plane, is up to 0.04 C/m² in size, with the film's normal along c. The harvesting figure e₃₁,f²/ε is under 0.1 GPa.", "In size, the largest longitudinal d is 0.3 pC/N, along (x, y, z) = (0.82, 0.00, 0.58). The largest voltage coefficient g of a plate with electrodes on its faces, which is d over the free crystal's permittivity, both along its normal, is 3.3 mV m/N, along (x, y, z) = (0.82, 0.00, 0.58). The largest shear coefficient of any cut is 0.8 pC/N in size, with the field along c, and the shear in the plane normal to the field. The crystal isn't polar, so an equal pressure on all sides gives no polarisation.", "No total e here reaches 0.1 C/m², and two programs' values can differ by 0.02 C/m², so e and the figures that follow from it are rough."]}, "run_times": {"this_property": ["r²SCAN DFPT Γ-point phonons, permittivity and Born charges with their ground state (8 atoms, 128 k-points, 128-point k-mesh for the field's response in a reduced basis): 2.0 min on 16 vCPUs (AMD EPYC).", "r²SCAN single point with Berry-phase polarisation, 5 runs (8 atoms, 243 k-points): 17 to 32 s each on 4 vCPUs (AMD EPYC), summing to 2.1 min.", "Together these used 41 vCPU-minutes."]}}